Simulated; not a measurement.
{"formula": "LaHfCo6B4", "space_group": "Pmmm", "property": "magnetic moments under pressure", "method": {"name": "r²SCAN, from cells of slightly less and more volume with the shape and atoms relaxed, at 0 K", "program": "dft", "known_error": "In our tests of r²SCAN on three strongly magnetic metals, the net moment's fall with pressure was within 12% of the measured one in two of them, but three times too small in YFe₂, and in 29 crystals whose d ln m/d ln V was 1 or more, another meta-GGA found no magnetic order in half, and typically differed by a factor of two in the rest."}, "notes": ["The values leave out spin–orbit coupling.", "The remaining notes are on the crystal's structure and ground state.", "r²SCAN puts the magnetic metals Cr, Fe and Co too low in energy beside many of their compounds, so one that has been made can seem unstable, most of all where that element is among its competing phases.", "r²SCAN can give a metal moments that are too large, or that the real one lacks, and can choose the wrong order."], "structure": {"cell": {"a": 2.939, "b": 5.036, "c": 8.727}, "sites": [["La", "1a", 0, 0, 0], ["Hf", "1g", 0, 0.5, 0.5], ["Co", "1d", 0.5, 0, 0.5], ["Co", "1f", 0.5, 0.5, 0], ["Co", "4v", 0.5, 0.2567, 0.2625], ["B", "2q", 0, 0, 0.3392], ["B", "2r", 0, 0.5, 0.1735]], "relaxed_in": "r²SCAN", "starting_structure": "a calculated one, made by putting other elements into a structure from the Materials Project or the Crystallography Open Database and relaxing it with the learned potential PET-OMat"}, "values": {"log_moment_slope_with_log_volume": 2.92, "hydrostatic_bulk_modulus_GPa": 216}, "ground_state": {"method": "r²SCAN", "program": "dft", "energy_above_hull_meV_per_atom": 85, "magnetic_order": "antiferromagnetic"}, "notes_on_the_results": {"notes": ["With 2% less and more volume (steps of 0.02 in ln V), and the shape and atoms relaxed, in the same magnetic order, the pressure changes by +4.52 and −4.13 GPa, which is a bulk modulus of 216 GPa. Each 1% of volume changes a by 0.35%, b by 0.33% and c by 0.32%.", "The integral of the spin density's size, which is 0.36 μB per atom, changes by −5.66% when squeezed and by +6.03% when stretched, so d ln m/d ln V is 2.92."]}, "run_times": {"this_property": ["r²SCAN relaxation in a fixed cell, 7 runs (24 atoms, 330 k-points, spin-polarised): from 1.9 min (3 steps) to 3.4 min (4 steps) on 16 vCPUs, summing to 19 min."]}}